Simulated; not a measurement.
{"formula": "CaCuGe", "space_group": "Pnma", "property": "electric field gradients and quadrupole couplings", "method": {"name": "r²SCAN", "program": "dft", "known_error": "In our tests on 74 crystals, 83 quadrupole couplings of various elements lay typically 10% from the measured ones, and within 25% four times in five, though small ones can be far off."}, "notes": ["The gradients are for atoms at rest. Vzz is the tensor's principal value of largest size. A coupling is the size of eQVzz/h, for the isotope's tabulated quadrupole moment Q (Stone, IAEA, INDC(NDS)-0833, 2021). A site's number counts its element's sites in the structure's order."], "values": {"sites": {"Ca1": {"Vzz_1e21_V_per_m2": 1.03, "asymmetry": 0.46, "isotope": "43Ca", "quadrupole_coupling_size_MHz": 1.02, "highest_NQR_line_MHz": 0.214}, "Ca2": {"Vzz_1e21_V_per_m2": -0.72, "asymmetry": 0.35, "isotope": "43Ca", "quadrupole_coupling_size_MHz": 0.705, "highest_NQR_line_MHz": 0.149}, "Ca3": {"Vzz_1e21_V_per_m2": 1.21, "asymmetry": 0.31, "isotope": "43Ca", "quadrupole_coupling_size_MHz": 1.19, "highest_NQR_line_MHz": 0.252}, "Cu1": {"Vzz_1e21_V_per_m2": 7.36, "asymmetry": 0.05, "Vzz_axis": "at 85° to its shortest bond (to Ge)", "isotope": "63Cu", "quadrupole_coupling_size_MHz": 39.1, "highest_NQR_line_MHz": 19.6}, "Cu2": {"Vzz_1e21_V_per_m2": 8.29, "asymmetry": 0.18, "Vzz_axis": "at 85° to its shortest bond (to Ge)", "isotope": "63Cu", "quadrupole_coupling_size_MHz": 44.1, "highest_NQR_line_MHz": 22.2}, "Cu3": {"Vzz_1e21_V_per_m2": 2.97, "asymmetry": 0.66, "Vzz_axis": "towards a neighbouring Ge", "isotope": "63Cu", "quadrupole_coupling_size_MHz": 15.8, "highest_NQR_line_MHz": 8.46}, "Ge1": {"Vzz_1e21_V_per_m2": 5.21, "asymmetry": 0.33, "isotope": "73Ge", "quadrupole_coupling_size_MHz": 24.7, "highest_NQR_line_MHz": 4.08}, "Ge2": {"Vzz_1e21_V_per_m2": 11.4, "asymmetry": 0.04, "isotope": "73Ge", "quadrupole_coupling_size_MHz": 53.9, "highest_NQR_line_MHz": 8.98}, "Ge3": {"Vzz_1e21_V_per_m2": 11.2, "asymmetry": 0.17, "isotope": "73Ge", "quadrupole_coupling_size_MHz": 53.3, "highest_NQR_line_MHz": 8.86}}}, "structure": {"cell": {"a": 21.262, "b": 4.333, "c": 7.425}, "sites": [["Ca", "4c", 0.0017, 0.25, 0.2146], ["Ca", "4c", 0.1662, 0.25, 0.2933], ["Ca", "4c", 0.3331, 0.25, 0.2066], ["Cu", "4c", 0.0973, 0.25, 0.9154], ["Cu", "4c", 0.2354, 0.25, 0.9135], ["Cu", "4c", 0.4368, 0.25, 0.9199], ["Ge", "4c", 0.0689, 0.25, 0.5919], ["Ge", "4c", 0.2698, 0.25, 0.5826], ["Ge", "4c", 0.3981, 0.25, 0.5852]], "relaxed_in": "r²SCAN", "starting_structure": "a measured one from the Crystallography Open Database"}, "ground_state": {"method": "r²SCAN", "program": "dft", "energy_above_hull_meV_per_atom": 0, "magnetic_order": "none"}, "notes_on_the_results": {"notes": ["By Löwdin's projections, Cu1's d orbitals hold 9.73 electrons, and dxy + dx²−y² − (dxz + dyz)/2 − dz² is −0.04, with z along the axis of Vzz; Cu2's d orbitals hold 9.74 electrons, and dxy + dx²−y² − (dxz + dyz)/2 − dz² is −0.03, with z along the axis of Vzz; Cu3's d orbitals hold 9.72 electrons, and dxy + dx²−y² − (dxz + dyz)/2 − dz² is −0.02, with z along the axis of Vzz. These counts move charge from anions to cations, so they compare only between sites with like neighbours, and to about 0.03 electron. A positive imbalance makes Vzz more positive, but uneven p orbitals, which aren't counted, often outweigh it.", "At Ca1, Ca2, Ca3, Ge1, Ge2 and Ge3, a coarser mesh of k-points may change the gradient by up to a quarter, or by 0.04 × 10²¹ V/m² where it is small.", "The remaining notes are on the crystal's structure and ground state.", "The crystal's relaxation began in space group Pna2_1 with 36 atoms in the primitive cell, and ended within 0.03 Å of the higher symmetry of space group Pnma."]}, "run_times": {"this_property": ["r²SCAN single point with electric field gradients, 2 runs (36 atoms): 49 s (80 k-points) and 83 s (160 k-points) on 16 vCPUs (AMD EPYC).", "r²SCAN single point (36 atoms, 144 k-points): 66 s on 16 vCPUs (AMD EPYC).", "Together these used 53 vCPU-minutes."]}}